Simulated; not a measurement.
{"material": "amorphous SiO₂/largely crystalline HfO₂ with an oxide layer of 75% Th and 25% Ba", "family": "dipole layers between amorphous silica and largely crystalline hafnia", "design": {"dopant": "Th", "codopant": "Ba", "share": 25}, "added_cations_1e14_per_cm2": {"Ba": 1.81, "Th": 5.44}, "method": "Learned potentials made this structure. NEP89 quenched the two films, and PET-MAD relaxed them, and then, with every mass set to 25 u, melted the middle of the stack at 5000 K, held it at 3200 K for 4.5 ps, cooled it to 1400 K in 9 ps and then to 100 K, and relaxed it. r²SCAN at 500 eV (PAW, Γ point, dipole correction) then relaxed it for up to 12 steps, towards 0.12 eV/Å. Atoms tagged 0 stayed where the potentials put them, and those tagged 2 moved as one body. The undoped stacks' and crystalline oxides' values were calculated beforehand in the DFT code, with the same PAW files. A threshold shift is the vacuum step of a blank, which is the same stack with a layer of HfO₂, less this stack's.", "check_against_measurements": "This method missed its check: for six elements, differences between mean shifts were 0.32 V off, where 0.25 was allowed and predicting no change gives 0.44. That supports a large change's direction, and not its size. The other quantities are unchecked. No measured shift was compared for Ba. No measured shift was compared for Th.", "limits": "There is no silicon channel, gate metal or fixed charge, and the layer was put at the interface by hand. The potentials have no explicit long-range electrostatics. PET-MAD's energies favour large dipoles more than r²SCAN's do, so it probably exaggerates differences between layers. The slab's free faces can set its gap. The melt's height is fixed by an assumed volume for each oxide, which the added thickness mostly repeats.", "note": "This is one small glass. Its step scatters from glass to glass by 0.6 to 1.2 V, depending on the layer, so only the mean of many is a prediction. A state's shares are as the DFT code divides it among the atoms, and another division would give other shares.", "zero_of_the_shifts": "The blank only adds HfO₂ to HfO₂, which should shift nothing, yet its vacuum step lies 0.26 ± 0.05 V from that of the stack with no layer, for an unknown cause. So the zero of these shifts is unsure by about that much, and those from the blank were mostly more negative than the measured ones.", "threshold_shift_of_all_cells_V": {"mean": -0.793, "standard_error": 0.072, "cells": 128, "mean_from_the_stack_with_no_layer": -0.529}, "r2SCAN": {"vacuum_step_hafnia_less_silica_eV": -1.129, "slab_gap_eV": 3.911, "highest_filled_state_shares": {"O": 0.93, "Si": 0.03, "Hf": 0.0, "Th": 0.01, "Ba": 0.02}, "lowest_empty_state_shares": {"O": 0.49, "Si": 0.02, "Hf": 0.06, "Th": 0.37, "Ba": 0.05}, "threshold_shift_V": -0.493, "largest_force_left_eV_per_angstrom": 0.063, "dopants": {"Ba": {"effective_coordination_number": 4.73, "oxygen_bond_angstrom": 2.642, "share_of_its_oxygens_on_Si": 0.42, "share_of_its_oxygens_on_Hf": 0.5}, "Th": {"effective_coordination_number": 5.19, "oxygen_bond_angstrom": 2.317, "share_of_its_oxygens_on_Si": 0.38, "share_of_its_oxygens_on_Hf": 0.5}}, "Si_O_Si_bridges": 42, "oxygens_on_one_Si": 12, "O_O_bonds": 0}, "structure_from_the_learned_potentials": {"cell_angstrom": [10.5, 10.5, 30.0], "elements": "O Si O Si O O O Si Si Si Si O O O O O O O Si O O O O O O O O Si Si O O O Si Si Si Si O O O O O Si O Si Si O O Si O O O Si Si Si O O Si O O O O O O O O O O Si Si O O Si O O O O Hf O Hf O Hf O O O O O O O Hf O O O O Hf O Hf Hf Hf Hf Hf O O O O O O O O Hf Hf O O O O O O O O Hf Hf O O Hf O Hf O O Hf O Hf O Hf O O Hf O Hf O Hf Hf O Hf O O Th Th O O O O O O O Th Ba Ba O O O Th O O Th O Th O", "tags": "1110001101110111100011001101110100101100111100011110000000010000010000011221121111111212211212212211222212111121112221121222222221121121221211221111111111111111111111", "positions_angstrom": [[0.51, 5.25, 12.042], [3.076, 2.31, 16.237], [9.108, 3.406, 11.682], [8.991, 2.382, 6.501], [5.299, 9.043, 7.401], [9.316, 6.219, 5.415], [3.589, 2.055, 13.076], [1.07, 8.54, 10.63], [4.609, 7.704, 7.984], [1.865, 5.688, 11.213], [8.234, 2.101, 11.325], [1.771, 1.545, 15.605], [9.418, 9.768, 7.763], [7.959, 1.232, 12.639], [6.926, 5.58, 9.737], [7.828, 8.419, 12.228], [4.392, 5.144, 9.688], [3.86, 3.095, 8.289], [1.38, 1.75, 6.86], [6.755, 5.609, 5.408], [3.022, 6.161, 12.238], [4.893, 7.63, 9.572], [10.026, 8.776, 5.414], [5.055, 3.831, 6.149], [8.364, 5.82, 12.358], [1.791, 9.533, 9.576], [8.08, 2.36, 7.855], [5.498, 6.207, 10.146], [9.497, 4.975, 11.556], [9.712, 0.889, 14.973], [10.437, 7.407, 7.613], [8.867, 1.08, 10.143], [5.292, 5.45, 6.081], [2.692, 6.386, 6.432], [2.442, 0.511, 9.457], [8.342, 5.941, 9.041], [6.526, 6.984, 14.008], [9.513, 5.405, 9.981], [0.071, 2.704, 6.774], [8.96, 0.892, 5.797], [2.075, 4.486, 10.076], [2.619, 0.935, 12.557], [5.793, 6.63, 11.709], [0.515, 1.829, 14.636], [9.948, 10.167, 6.265], [8.339, 5.241, 7.6], [8.464, 3.611, 5.582], [7.601, 1.487, 9.122], [1.014, 1.169, 13.172], [0.907, 8.923, 12.182], [0.149, 1.083, 18.899], [4.161, 2.634, 6.767], [5.199, 0.071, 7.915], [8.218, 5.172, 5.981], [0.951, 0.298, 6.262], [2.693, 2.35, 6.095], [10.4, 7.28, 5.982], [2.547, 5.174, 7.526], [3.906, 0.121, 8.894], [10.026, 8.674, 10.125], [8.208, 7.57, 8.882], [5.4, 6.366, 7.448], [3.919, 6.022, 5.398], [6.625, 0.3, 8.623], [1.715, 1.569, 8.424], [2.392, 1.108, 10.94], [4.995, 1.237, 6.789], [9.597, 8.398, 8.613], [3.162, 4.442, 8.853], [3.12, 7.67, 7.326], [1.366, 6.71, 5.581], [7.208, 6.961, 12.541], [8.187, 6.169, 20.628], [1.885, 9.675, 24.598], [1.886, 6.177, 24.602], [2.454, 2.935, 17.628], [4.464, 4.343, 20.484], [1.884, 2.674, 24.598], [7.062, 2.633, 18.754], [0.258, 6.088, 20.928], [4.367, 1.072, 20.419], [2.384, 9.069, 17.33], [8.283, 4.6, 18.642], [7.114, 10.07, 16.359], [3.291, 9.951, 12.927], [4.29, 4.427, 22.588], [2.37, 8.135, 19.872], [9.54, 4.433, 22.587], [3.036, 7.926, 24.173], [5.449, 1.269, 18.746], [2.683, 0.548, 19.373], [9.544, 7.925, 22.589], [8.218, 2.708, 20.418], [3.032, 0.925, 24.171], [6.811, 0.928, 22.785], [1.358, 6.343, 19.265], [0.45, 9.675, 23.068], [5.701, 6.177, 23.073], [4.227, 7.822, 20.425], [6.821, 6.188, 18.983], [9.537, 0.932, 22.586], [1.565, 4.427, 22.784], [9.576, 9.679, 24.536], [9.574, 2.679, 24.538], [5.12, 7.711, 18.654], [9.578, 6.177, 24.544], [0.056, 3.358, 14.942], [0.054, 7.863, 18.868], [1.154, 9.69, 18.879], [9.382, 4.434, 20.468], [6.815, 4.428, 22.782], [1.264, 6.019, 17.243], [0.223, 2.692, 20.984], [8.123, 9.658, 20.802], [4.286, 0.926, 22.588], [7.137, 6.176, 24.601], [4.327, 9.678, 24.546], [3.102, 2.829, 20.526], [8.747, 0.535, 16.86], [8.282, 0.927, 24.17], [3.2, 5.656, 19.624], [4.327, 6.174, 24.541], [8.286, 7.926, 24.172], [1.57, 7.926, 22.782], [3.033, 4.424, 24.172], [7.134, 2.679, 24.599], [6.817, 7.925, 22.784], [5.697, 2.678, 23.072], [7.136, 9.675, 24.599], [9.21, 0.804, 20.476], [0.185, 9.721, 20.797], [5.698, 9.676, 23.073], [4.938, 8.421, 15.612], [4.978, 9.657, 20.798], [0.447, 2.677, 23.069], [7.922, 7.79, 18.579], [8.284, 4.427, 24.172], [1.561, 0.926, 22.781], [1.53, 2.479, 19.358], [0.449, 6.178, 23.072], [5.598, 2.65, 20.985], [9.085, 8.02, 20.372], [4.292, 7.932, 22.591], [4.324, 2.676, 24.54], [9.418, 9.849, 12.861], [9.844, 4.402, 16.796], [5.662, 4.271, 18.875], [2.393, 7.369, 14.817], [8.067, 0.793, 18.748], [9.355, 8.654, 14.677], [6.548, 6.046, 16.976], [4.138, 1.052, 16.289], [6.944, 2.432, 10.328], [7.434, 7.723, 15.967], [3.944, 5.637, 16.696], [5.638, 1.983, 14.187], [10.232, 9.73, 17.226], [1.579, 7.045, 10.33], [8.147, 2.582, 16.933], [3.912, 7.881, 13.431], [5.48, 6.182, 20.888], [9.348, 6.335, 16.05], [0.649, 7.94, 16.054], [3.894, 3.479, 15.524], [4.659, 9.74, 17.345], [0.404, 4.297, 18.999]]}, "structure_after_r2SCAN": {"cell_angstrom": [10.5, 10.5, 30.0], "elements": "O Si O Si O O O Si Si Si Si O O O O O O O Si O O O O O O O O Si Si O O O Si Si Si Si O O O O O Si O Si Si O O Si O O O Si Si Si O O Si O O O O O O O O O O Si Si O O Si O O O O Hf O Hf O Hf O O O O O O O Hf O O O O Hf O Hf Hf Hf Hf Hf O O O O O O O O Hf Hf O O O O O O O O Hf Hf O O Hf O Hf O O Hf O Hf O Hf O O Hf O Hf O Hf Hf O Hf O O Th Th O O O O O O O Th Ba Ba O O O Th O O Th O Th O", "tags": "1110001101110111100011001101110100101100111100011110000000010000010000011221121111111212211212212211222212111121112221121222222221121121221211221111111111111111111111", "positions_angstrom": [[0.542, 5.268, 12.013], [3.336, 2.019, 16.22], [9.329, 3.268, 11.588], [8.991, 2.382, 6.501], [5.299, 9.043, 7.401], [9.316, 6.219, 5.415], [3.78, 1.824, 13.083], [1.119, 8.479, 10.595], [4.609, 7.704, 7.984], [1.908, 5.648, 11.178], [8.434, 1.959, 11.283], [1.963, 1.328, 15.64], [9.418, 9.768, 7.763], [8.225, 1.073, 12.599], [6.926, 5.566, 9.723], [7.837, 8.229, 12.403], [4.39, 5.139, 9.681], [3.86, 3.095, 8.289], [1.38, 1.75, 6.86], [6.755, 5.609, 5.408], [3.103, 6.042, 12.171], [4.907, 7.617, 9.572], [10.026, 8.776, 5.414], [5.055, 3.831, 6.149], [8.375, 5.602, 12.282], [1.779, 9.528, 9.557], [8.08, 2.36, 7.855], [5.503, 6.19, 10.138], [9.577, 4.863, 11.479], [9.96, 0.544, 15.0], [10.437, 7.407, 7.613], [8.967, 0.994, 10.022], [5.292, 5.45, 6.081], [2.692, 6.386, 6.432], [2.446, 0.504, 9.455], [8.342, 5.941, 9.041], [6.626, 6.513, 14.039], [9.536, 5.363, 9.93], [0.071, 2.704, 6.774], [8.96, 0.892, 5.797], [2.067, 4.436, 10.056], [2.785, 0.743, 12.536], [5.818, 6.573, 11.709], [0.714, 1.553, 14.644], [9.948, 10.167, 6.265], [8.339, 5.241, 7.6], [8.464, 3.611, 5.582], [7.643, 1.452, 9.114], [1.201, 0.941, 13.186], [0.97, 8.784, 12.162], [0.476, 0.664, 18.916], [4.161, 2.634, 6.767], [5.199, 0.071, 7.915], [8.218, 5.172, 5.981], [0.951, 0.298, 6.262], [2.693, 2.35, 6.095], [10.4, 7.28, 5.982], [2.547, 5.174, 7.526], [3.906, 0.121, 8.894], [10.058, 8.603, 10.127], [8.208, 7.57, 8.882], [5.4, 6.366, 7.448], [3.919, 6.022, 5.398], [6.625, 0.3, 8.623], [1.715, 1.569, 8.424], [2.474, 1.056, 10.949], [4.995, 1.237, 6.789], [9.597, 8.398, 8.613], [3.162, 4.442, 8.853], [3.12, 7.67, 7.326], [1.366, 6.71, 5.581], [7.249, 6.739, 12.573], [8.493, 5.722, 20.638], [2.214, 9.22, 24.583], [2.215, 5.722, 24.588], [2.825, 2.562, 17.679], [4.754, 3.896, 20.465], [2.212, 2.219, 24.584], [7.346, 2.206, 18.805], [0.576, 5.646, 20.914], [4.678, 0.625, 20.412], [2.646, 8.666, 17.303], [8.557, 4.147, 18.671], [7.346, 9.647, 16.428], [3.405, 9.736, 12.824], [4.619, 3.972, 22.574], [2.684, 7.697, 19.839], [9.868, 3.977, 22.573], [3.365, 7.47, 24.159], [5.731, 0.832, 18.719], [3.025, 0.104, 19.325], [9.872, 7.469, 22.574], [8.539, 2.269, 20.453], [3.361, 0.47, 24.156], [7.14, 0.472, 22.77], [1.66, 5.905, 19.249], [0.779, 9.22, 23.054], [6.03, 5.721, 23.058], [4.539, 7.376, 20.393], [7.113, 5.754, 18.987], [9.865, 0.476, 22.571], [1.894, 3.972, 22.769], [9.905, 9.224, 24.522], [9.903, 2.224, 24.524], [5.426, 7.307, 18.626], [9.907, 5.721, 24.53], [0.184, 3.058, 14.895], [0.365, 7.431, 18.847], [1.463, 9.271, 18.883], [9.69, 3.99, 20.474], [7.144, 3.973, 22.768], [1.515, 5.606, 17.23], [0.553, 2.257, 20.983], [8.464, 9.212, 20.785], [4.615, 0.471, 22.574], [7.466, 5.721, 24.587], [4.656, 9.222, 24.532], [3.41, 2.367, 20.546], [8.983, 0.122, 16.884], [8.61, 0.472, 24.156], [3.502, 5.23, 19.626], [4.656, 5.719, 24.527], [8.615, 7.471, 24.158], [1.899, 7.471, 22.768], [3.361, 3.969, 24.158], [7.463, 2.223, 24.585], [7.146, 7.47, 22.77], [6.026, 2.223, 23.058], [7.465, 9.22, 24.584], [9.536, 0.37, 20.476], [0.517, 9.278, 20.796], [6.027, 9.22, 23.059], [5.165, 8.089, 15.59], [5.282, 9.21, 20.786], [0.776, 2.222, 23.055], [8.232, 7.327, 18.586], [8.613, 3.972, 24.157], [1.89, 0.471, 22.767], [1.846, 2.058, 19.352], [0.778, 5.722, 23.058], [5.926, 2.202, 20.952], [9.405, 7.565, 20.357], [4.621, 7.477, 22.577], [4.653, 2.221, 24.526], [9.539, 9.617, 12.979], [10.038, 4.022, 16.812], [5.948, 3.833, 18.869], [2.591, 7.05, 14.812], [8.37, 0.384, 18.774], [9.519, 8.336, 14.743], [6.842, 5.585, 16.969], [4.397, 0.762, 16.175], [7.072, 2.345, 10.399], [7.626, 7.326, 15.956], [4.194, 5.386, 16.7], [5.859, 1.99, 14.121], [10.484, 9.339, 17.261], [1.664, 7.003, 10.273], [8.404, 2.16, 16.957], [4.056, 7.682, 13.43], [5.792, 5.732, 20.866], [9.571, 5.985, 16.046], [0.856, 7.54, 16.09], [4.091, 3.234, 15.506], [4.879, 9.439, 17.3], [0.684, 3.851, 18.979]]}, "run_times": ["melt and quench of 2 cells with the learned potential PET-MAD, 64 runs (166 atoms): 2,287 to 4,981 s each on 4 vCPUs (AMD EPYC, Intel Xeon).", "r²SCAN relaxation, 128 runs (166 atoms): 161 to 1,592 s each on 16 vCPUs (AMD EPYC, Intel Xeon).", "HSE06 single point, 4 runs (166 atoms): 442 to 631 s each on 16 vCPUs (AMD EPYC)."]}